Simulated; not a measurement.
{"material": "Pt(111) on S-ended Ti₂SC(0001) (211 MAX structure)", "family": "metal films on ceramics with which they would react", "design": {"metal": "Pt(111)", "substrate": "Ti2SC(0001):S"}, "interface": "Pt(111) on S-ended Ti₂SC(0001) (211 MAX structure)", "metal_structure": "fcc", "model": "A clean film on a clean face, at 0 K. It is strained to a common cell with at least six of its atoms to a layer, and never to a smaller one or a multiple of that, even where the two lattices match, so it usually meets the face at many different sites. The work of adhesion is the work to part them, or twice the metal's surface energy if that is less. The contact angle follows from it by the Young–Dupré equation.", "method": "r²SCAN+rVV10 with PAW at 450 eV, in the DFT code. The learned potential PET-MAD searched for the face's reconstruction and the film's placing, and DFT relaxed the lowest that it found, with the ceramic's lower half held and the film's outer layers rigid. There is no dipole correction. Each material's crystal and surface energy, and an insulator's band edges, were calculated once beforehand, and aren't among this design's timed runs.", "check_against_measurements": {"summary": "This method failed its check. On 45 pairs that would react, changes in the work of adhesion were 1.3 J/m² from those of liquid drops, mostly read at second hand, where 0.45 was allowed and predicting none gives 0.94. Under half of the large changes had the right sign. The drops' works were divided by 0.78, for temperature. A real drop lies on the products of its reaction, while this film lies on the unreacted crystal. The angle was not scored, and the height and any barrier are unchecked.", "properties": {}}, "warnings": ["This face's ending names its highest atoms, or an ionic crystal's highest cation, which needn't make up its whole outer plane."], "work_of_adhesion_J_per_m2": 1.9, "work_to_part_J_per_m2": 1.9, "work_to_part_before_sides_relax_J_per_m2": 2.13, "work_to_part_by_PET_MAD_J_per_m2": 1.14, "given_back_as_sides_relax_J_per_m2": {"film": 0.13, "ceramic": 0.1}, "contact_angle_degrees": 95, "metal_surface_energy_J_per_m2": 2.1, "ceramic_surface_energy_mean_of_both_faces_J_per_m2": 2.76, "first_layer_above_highest_ceramic_atom_angstrom": 2.25, "first_layer_to_nearest_ceramic_atom": {"Pt–S": {"least_angstrom": 2.27, "mean_angstrom": 2.51, "film_atoms": 9, "film_atoms_near_the_least": 7, "near_means_within_angstrom": 0.35}, "Pt–Ti": {"least_angstrom": 3.88, "mean_angstrom": 4.02, "film_atoms": 9, "film_atoms_near_the_least": 8, "near_means_within_angstrom": 0.35}, "Pt–C": {"least_angstrom": 5.09, "mean_angstrom": 5.16, "film_atoms": 9, "film_atoms_near_the_least": 9, "near_means_within_angstrom": 0.35}}, "in_the_top_angstrom_of_a_cell_of_the_bare_face": "1 S", "area_angstrom2": 61.9, "film_principal_strains": [0.0152, 0.0152], "angle_as_laid_between_film_shortest_in_plane_bond_and_face_shortest_repeat_degrees": 19.1, "k_mesh": [4, 4, 1], "crystals": ["Ti₂SC is indexed in P63/mmc, with a = 3.195 Å, c = 11.201 Å, as DFT relaxed it. It started from the Crystallography Open Database's entry 9008971, which PET-MAD relaxed first."], "structure_relaxed_by_PET_MAD": {"cell_angstrom": [[-1.598, 8.302, 0.0], [-7.989, 2.767, 0.0], [0.0, 0.0, 29.499]], "elements": ["S", "S", "S", "S", "S", "S", "S", "Ti", "Ti", "Ti", "Ti", "Ti", "Ti", "Ti", "C", "C", "C", "C", "C", "C", "C", "Ti", "Ti", "Ti", "Ti", "Ti", "Ti", "Ti", "S", "S", "S", "S", "S", "S", "S", "Ti", "Ti", "Ti", "Ti", "Ti", "Ti", "Ti", "C", "C", "C", "C", "C", "C", "C", "Ti", "Ti", "Ti", "Ti", "Ti", "Ti", "Ti", "Pt", "Pt", "Pt", "Pt", "Pt", "Pt", "Pt", "Pt", "Pt", "Pt", "Pt", "Pt", "Pt", "Pt", "Pt", "Pt", "Pt", "Pt", "Pt", "Pt", "Pt", "Pt", "Pt", "Pt", "Pt", "Pt", "Pt", "Pt", "Pt", "Pt", "Pt", "Pt", "Pt", "Pt", "Pt", "Pt"], "positions_angstrom": [[-1.568, 4.54, 14.955], [-6.451, 7.433, 14.944], [-8.008, 4.536, 14.942], [-4.724, 4.638, 14.944], [-7.945, 10.211, 14.953], [-3.198, 1.846, 14.881], [-3.277, 7.388, 14.954], [-3.177, 3.694, 13.368], [-7.988, 6.446, 13.39], [-1.606, 0.905, 13.367], [-6.381, 3.699, 13.39], [-1.597, 6.458, 13.445], [-6.403, 9.241, 13.367], [-4.805, 6.463, 13.39], [-8.002, 8.303, 12.178], [-4.8, 8.299, 12.15], [-6.39, 5.535, 12.171], [-3.188, 5.547, 12.178], [-4.792, 2.777, 12.15], [-1.59, 2.763, 12.15], [-1.59, 8.291, 12.178], [-1.594, 4.623, 11.073], [-6.394, 7.38, 11.067], [-7.985, 4.612, 11.067], [-4.793, 4.618, 11.067], [-7.997, 10.147, 11.073], [-3.195, 1.847, 11.058], [-3.189, 7.375, 11.073], [-3.195, 3.69, 9.363], [-7.989, 6.457, 9.363], [-1.598, 0.922, 9.363], [-6.391, 3.69, 9.363], [-1.598, 6.457, 9.363], [-6.391, 9.224, 9.363], [-4.793, 6.457, 9.363], [-1.598, 4.612, 7.686], [-6.391, 7.38, 7.686], [-7.988, 4.612, 7.686], [-4.793, 4.612, 7.686], [-7.988, 10.147, 7.686], [-3.195, 1.845, 7.686], [-3.195, 7.38, 7.686], [-7.989, 8.302, 6.503], [-4.793, 8.302, 6.503], [-6.391, 5.535, 6.503], [-3.195, 5.535, 6.503], [-4.793, 2.768, 6.503], [-1.598, 2.768, 6.503], [-0.0, 0.0, 6.503], [-3.196, 3.69, 5.5], [-7.989, 6.458, 5.5], [-1.598, 0.923, 5.5], [-6.391, 3.69, 5.5], [-1.598, 6.458, 5.5], [-6.391, 9.225, 5.5], [-4.794, 6.458, 5.5], [-13.465, 15.665, 17.195], [-10.757, 14.866, 17.194], [-15.98, 16.605, 17.414], [-12.789, 12.916, 17.188], [-10.064, 12.132, 17.195], [-15.491, 13.697, 17.193], [-13.711, 18.488, 17.193], [-11.193, 17.53, 17.378], [-16.43, 19.254, 17.196], [-14.365, 16.951, 19.531], [-11.792, 15.972, 19.51], [-17.096, 17.826, 19.53], [-13.873, 14.118, 19.465], [-11.203, 13.247, 19.465], [-16.49, 15.024, 19.529], [-14.889, 19.671, 19.464], [-12.235, 18.821, 19.51], [-17.535, 20.545, 19.509], [-15.45, 18.136, 21.732], [-12.787, 17.214, 21.732], [-10.124, 16.291, 21.732], [-14.918, 15.369, 21.732], [-12.255, 14.446, 21.732], [-9.592, 13.524, 21.732], [-14.385, 12.601, 21.732], [-11.722, 11.679, 21.732], [-9.059, 10.757, 21.732], [-13.32, 15.676, 23.999], [-10.657, 14.754, 23.999], [-15.983, 16.599, 23.999], [-12.787, 12.909, 23.999], [-10.124, 11.986, 23.999], [-15.45, 13.831, 23.999], [-13.852, 18.444, 23.999], [-11.19, 17.521, 23.999], [-16.515, 19.366, 23.999]]}, "structure_relaxed_by_DFT": {"cell_angstrom": [[-1.598, 8.302, 0.0], [-7.989, 2.767, 0.0], [0.0, 0.0, 29.499]], "elements": ["S", "S", "S", "S", "S", "S", "S", "Ti", "Ti", "Ti", "Ti", "Ti", "Ti", "Ti", "C", "C", "C", "C", "C", "C", "C", "Ti", "Ti", "Ti", "Ti", "Ti", "Ti", "Ti", "S", "S", "S", "S", "S", "S", "S", "Ti", "Ti", "Ti", "Ti", "Ti", "Ti", "Ti", "C", "C", "C", "C", "C", "C", "C", "Ti", "Ti", "Ti", "Ti", "Ti", "Ti", "Ti", "Pt", "Pt", "Pt", "Pt", "Pt", "Pt", "Pt", "Pt", "Pt", "Pt", "Pt", "Pt", "Pt", "Pt", "Pt", "Pt", "Pt", "Pt", "Pt", "Pt", "Pt", "Pt", "Pt", "Pt", "Pt", "Pt", "Pt", "Pt", "Pt", "Pt", "Pt", "Pt", "Pt", "Pt", "Pt", "Pt"], "positions_angstrom": [[-1.569, 4.543, 14.911], [-6.444, 7.425, 14.903], [-8.004, 4.544, 14.902], [-4.729, 4.635, 14.901], [-7.945, 10.208, 14.91], [-3.197, 1.845, 14.836], [-3.272, 7.387, 14.911], [-3.183, 3.69, 13.332], [-7.989, 6.451, 13.352], [-1.605, 0.911, 13.333], [-6.386, 3.693, 13.352], [-1.598, 6.457, 13.404], [-6.397, 9.236, 13.332], [-4.799, 6.459, 13.352], [-8.002, 8.304, 12.171], [-4.799, 8.299, 12.147], [-6.391, 5.535, 12.164], [-3.188, 5.545, 12.171], [-4.794, 2.774, 12.147], [-1.593, 2.764, 12.147], [-1.594, 8.29, 12.171], [-1.596, 4.618, 11.073], [-6.398, 7.378, 11.069], [-7.984, 4.607, 11.069], [-4.791, 4.619, 11.069], [-7.994, 10.146, 11.073], [-3.196, 1.845, 11.059], [-3.192, 7.376, 11.073], [-3.195, 3.69, 9.363], [-7.989, 6.457, 9.363], [-1.598, 0.922, 9.363], [-6.391, 3.69, 9.363], [-1.598, 6.457, 9.363], [-6.391, 9.224, 9.363], [-4.793, 6.457, 9.363], [-1.598, 4.612, 7.686], [-6.391, 7.38, 7.686], [-7.988, 4.612, 7.686], [-4.793, 4.612, 7.686], [-7.988, 10.147, 7.686], [-3.195, 1.845, 7.686], [-3.195, 7.38, 7.686], [-7.989, 8.302, 6.503], [-4.793, 8.302, 6.503], [-6.391, 5.535, 6.503], [-3.195, 5.535, 6.503], [-4.793, 2.768, 6.503], [-1.598, 2.768, 6.503], [0.0, 0.0, 6.503], [-3.196, 3.69, 5.5], [-7.989, 6.458, 5.5], [-1.598, 0.923, 5.5], [-6.391, 3.69, 5.5], [-1.598, 6.458, 5.5], [-6.391, 9.225, 5.5], [-4.794, 6.458, 5.5], [-13.487, 15.662, 17.123], [-10.772, 14.875, 17.12], [-15.984, 16.606, 17.329], [-12.791, 12.916, 17.107], [-10.058, 12.148, 17.121], [-15.497, 13.684, 17.12], [-13.696, 18.493, 17.119], [-11.19, 17.526, 17.284], [-16.418, 19.239, 17.122], [-14.363, 16.964, 19.435], [-11.8, 15.984, 19.412], [-17.106, 17.819, 19.437], [-13.868, 14.116, 19.385], [-11.198, 13.246, 19.385], [-16.476, 15.014, 19.435], [-14.884, 19.669, 19.385], [-12.214, 18.82, 19.413], [-17.536, 20.528, 19.412], [-15.447, 18.133, 21.619], [-12.784, 17.211, 21.619], [-10.121, 16.288, 21.619], [-14.914, 15.366, 21.619], [-12.251, 14.443, 21.619], [-9.588, 13.521, 21.619], [-14.382, 12.598, 21.619], [-11.719, 11.676, 21.619], [-9.056, 10.754, 21.619], [-13.316, 15.673, 23.886], [-10.654, 14.751, 23.886], [-15.979, 16.596, 23.886], [-12.784, 12.906, 23.886], [-10.121, 11.984, 23.886], [-15.447, 13.828, 23.886], [-13.849, 18.441, 23.886], [-11.186, 17.518, 23.886], [-16.512, 19.363, 23.886]]}, "notes_on_the_results": {"warnings": ["By PET-MAD's energies of known phases, these two would react, by 0.25 eV an atom. This is their contact before any new phase has grown."]}, "run_times": ["search of a film's placings with PET-MAD (92 atoms): 57 s on 16 vCPUs (Intel Xeon).", "r²SCAN+rVV10 relaxation of a slab, 5 runs (36 to 92 atoms): 35 to 1,092 s each on 16 vCPUs (Intel Xeon)."]}